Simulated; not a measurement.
{"formula": "Ag2MgSnS4", "space_group": "P-42m", "property": "point defect", "of": {"defect": "F on S's site"}, "method": {"name": "HSE06 supercell at one k-point, with the atoms held where r²SCAN left them after a search in PBEsol, and corrected for its size", "program": "VASP 6.6.1, with our DFT code for the band gap and the permittivities, and pydefect 0.10.1 for the correction"}, "notes": ["Charges from +1 to −1 were calculated, in a supercell of 48 atoms whose images lie 10.0 Å apart. There, at one mean-value k-point, away from Γ, VASP relaxed nine defect structures with PBEsol, and then, with r²SCAN, the best at each charge that the defect held. A relaxation stops, often at its first step in the second functional, once it is predicted to gain under 4 meV more in the first or 8 meV in the second, and that gain is counted. One that runs out of steps may have up to 50 meV left. The size correction (after Kumagai and Oba) uses a static permittivity of 8.3 to 8.6 by axis.", "Only the nearest neighbours are listed, so longer bonds may be left out.", "The remaining notes are on the crystal's structure and ground state.", "r²SCAN puts Cu's and Ag's filled d levels too high, so such a compound's gap is typically 0.6 to 1.1 eV too narrow, and can close."], "caution": "Some of these results are doubtful; see the notes after them.", "structure": {"cell": {"a": 5.65, "c": 5.98}, "sites": [["Ag", "2e", 0.5, 0, 0], ["Mg", "1b", 0.5, 0.5, 0.5], ["Sn", "1c", 0, 0, 0.5], ["S", "4n", 0.2471, 0.2471, 0.2653]], "relaxed_in": "r²SCAN", "starting_structure": "a calculated one, made by putting other elements into a structure from the Materials Project or the Crystallography Open Database and relaxing it with the learned potential PET-OMat"}, "values": {"host_band_gap_eV": 1.59, "stable_charges": null, "transition_levels": [{"charges": "+1/-1", "above_valence_band_eV": null, "below_conduction_band_eV": null}]}, "ground_state": {"method": "r²SCAN", "program": "our DFT code", "energy_above_hull_meV_per_atom": 22, "magnetic_order": "none"}, "notes_on_the_results": {"notes": ["VASP then ran HSE06 on four of the defect's structures and on the perfect cell, with the atoms held. Those are the states that were stable in r²SCAN or might become so, and the hybrid hasn't tested any other charge. The valence-band top is the perfect cell's highest level, moved by r²SCAN's step from its k-point to the true top, and the gap of 1.6 eV is HSE06's by our DFT code. These values leave out spin–orbit coupling, which narrows the ground state's gap by 0.02 eV.", "As the Fermi level rises through the gap, the defect's charge seems to go from +1 to −1. (+1/−1) isn't settled: at a charge of 0, the study in r²SCAN, with self-interaction taken out, traps its electron, and the hybrid binds it less than that study does, and by under 0.6 eV if at all, on a structure from that study. Whatever that state's energy, the charges +1 and −1 cross 1.14 eV above the valence-band top and 0.45 eV below the conduction-band bottom, so the donor level is at least that deep. The charge of −1 may not be stable at all, since the state at a charge of 0 may lie lower.", "Counting from the valence-band top, the study from r²SCAN's energies, in the same gap, has (+1/−1) at 1.05 eV.", "At a charge of +1, it has 1 Mg at 1.96 Å and 1 Sn at 2.10 Å, where S had 1 Sn at 2.42 Å, 1 Mg at 2.46 Å and 2 Ag at 2.55 Å (of which 2 Ag are now 3.86 to 3.90 Å away), and lies 0.9 Å off the site, and 2 Ag atoms have moved 0.7 Å away from the defect's site. At a charge of −1, it has 1 Mg at 1.86 Å and 2 Ag at 2.45 to 2.48 Å, where S had 1 Sn at 2.42 Å, 1 Mg at 2.46 Å and 2 Ag at 2.55 Å (of which 1 Sn is now 3.33 Å away), and lies 1.3 Å off the site.", "These further numbers aren't settled. A state at a charge of 0 isn't counted, since a carrier is bound less than in r²SCAN with its self-interaction taken out. If it is counted, then by HSE06's own states, at +1, 0 and −1, the metastable (+1/0) lies 0.22 eV below the conduction-band bottom.", "The remaining notes are on the crystal's structure and ground state.", "Another structure of this formula, one from Alexandria in space group I-4, lies 17 meV per atom below the crystal."], "on_the_method": {"known_error": "Twenty donors' levels were 0.13 eV from measured ones on average, but the eight deeper than 0.1 eV were 0.3 off and the worst 1.2."}}, "run_times": {"this_property": ["Our DFT code, r²SCAN single point (8 atoms, 48 k-points): 9 s on 4 vCPUs (Intel Xeon).", "Our DFT code, HSE06 single point with band energies (8 atoms, 5×5×5 k-mesh, bands at 3 k-points): 49 s on 16 vCPUs (AMD EPYC).", "Our DFT code, r²SCAN single point with band energies (8 atoms, 5×5×5 k-mesh, bands at 4 k-points): 13 s on 4 vCPUs (Intel Xeon).", "Our DFT code, r²SCAN DFPT Γ-point phonons, permittivity and Born charges with their ground state (8 atoms, 128 k-points, further k-points of its own for the field's response): 35 s on 16 vCPUs (AMD EPYC).", "pydefect, finite-size charge corrections, 14 runs: 2 to 4 s each on 4 vCPUs, summing to 31 s.", "Its runs, timed or not, include those on the perfect crystal, and the semilocal search for the defect's structures."]}}